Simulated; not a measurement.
{"formula": "C13H18N4O3S", "space_group": "P-1", "property": "band gap", "method": {"name": "HSE06, without phonons or spin–orbit coupling, but for the values that name the coupling", "program": "dft", "known_error": ""}, "notes": ["HSE06's band edges were sought on its k-mesh, at points where the ground state's bands lie at or near their edges, and where its own levels pointed to a narrower gap. So a place that symmetry doesn't fix is usually taken from those bands, and is only rough.", "Coordinates of k are in the reciprocal axes of the conventional cell."], "structure": {"cell": {"a": 7.754, "b": 8.027, "c": 12.025, "alpha": 81.36, "beta": 74.3, "gamma": 82.77}, "sites": [["C", "2i", 0.0252, 0.3897, 0.2103], ["C", "2i", 0.0378, 0.1496, 0.8594], ["C", "2i", 0.1364, 0.6961, 0.7732], ["C", "2i", 0.1948, 0.2141, 0.8855], ["C", "2i", 0.2093, 0.6874, 0.8689], ["C", "2i", 0.2206, 0.7899, 0.6688], ["C", "2i", 0.3125, 0.9717, 0.3631], ["C", "2i", 0.3211, 0.4843, 0.3672], ["C", "2i", 0.327, 0.0712, 0.1541], ["C", "2i", 0.3602, 0.7665, 0.8616], ["C", "2i", 0.3717, 0.87, 0.6601], ["C", "2i", 0.4475, 0.8596, 0.756], ["C", "2i", 0.4503, 0.3539, 0.7771], ["H", "2i", -0.0103, 0.4169, 0.386], ["H", "2i", 0.0388, 0.748, 0.1819], ["H", "2i", 0.0526, 0.9012, 0.0596], ["H", "2i", 0.0839, 0.0502, 0.8027], ["H", "2i", 0.1468, 0.6144, 0.95], ["H", "2i", 0.1544, 0.3083, 0.9466], ["H", "2i", 0.1658, 0.8035, 0.5935], ["H", "2i", 0.1873, 0.0431, 0.1855], ["H", "2i", 0.2035, 0.91, 0.3498], ["H", "2i", 0.2822, 0.5324, 0.2024], ["H", "2i", 0.2562, 0.0573, 0.4296], ["H", "2i", 0.2813, 0.1116, 0.9187], ["H", "2i", 0.3296, 0.1972, 0.1055], ["H", "2i", 0.4049, 0.8739, 0.3955], ["H", "2i", 0.399, 0.9786, 0.0955], ["H", "2i", 0.4116, 0.754, 0.9379], ["H", "2i", 0.432, 0.9423, 0.5786], ["H", "2i", 0.4523, 0.4391, 0.607], ["O", "2i", 0.1171, 0.4468, 0.1146], ["O", "2i", 0.2988, 0.2941, 0.7753], ["O", "2i", 0.4843, 0.6634, 0.1401], ["N", "2i", 0.0812, 0.3988, 0.3088], ["N", "2i", 0.2309, 0.4858, 0.2877], ["N", "2i", 0.4016, 0.0636, 0.2534], ["N", "2i", 0.477, 0.5634, 0.3317], ["S", "2i", 0.2526, 0.3938, 0.506]], "relaxed_in": "r²SCAN+rVV10", "starting_structure": "a measured one from the Crystallography Open Database"}, "values": {"band_gap_eV": 3.35, "gap_type": "indirect, but nearly direct", "valence_top_at": "zone-boundary point k = (0.5, 0, 0.5)", "conduction_bottom_at": "zone-boundary point k = (0.5, 0.5, 0.5)", "least_direct_gap_eV": 3.36, "least_direct_gap_at": "near k = (0.53, 0.12, 0.43)", "band_gap_with_spin_orbit_eV": 3.35}, "ground_state": {"method": "r²SCAN+rVV10", "program": "dft", "energy_above_hull_meV_per_atom": 192, "band_gap_eV": 2.63, "magnetic_order": "none"}, "notes_on_the_results": {"notes": ["Spin–orbit coupling doesn't change the gap in r²SCAN on this structure, and so is taken not to change HSE06's."]}, "run_times": {"this_property": ["HSE06 single point with band energies (78 atoms, 12 k-points, bands at 8 k-points): 69 s on 32 vCPUs (Intel Xeon).", "r²SCAN single point, 2 runs (78 atoms): 13 s (18 k-points) and 24 s (60 k-points) on 16 vCPUs (Intel Xeon).", "r²SCAN single point with band energies, 3 runs (78 atoms, 18 k-points): from 12 s (bands at 30 k-points) to 76 s (bands at 87 k-points) on 16 vCPUs, summing to 2.0 min.", "r²SCAN+SOC single point with band energies (78 atoms, 18 k-points, with a search for the band edges over many further k-points): 58 s on 16 vCPUs (Intel Xeon).", "Together these used 95 vCPU-minutes.", "Of these, the runs added for a study of the band edges with spin–orbit coupling (methods run: r²SCAN, r²SCAN+SOC) used 58 vCPU-minutes.", "A calculation may also rest on runs that weren't added for it."]}}